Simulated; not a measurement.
{"formula": "LaP5", "space_group": "P2_1/m", "property": "pair of antisites", "of": {"defect": "La and P on each other's sites", "ends_as": "another defect, in which an exchanged atom lies far from the site that it was given", "charge": 0}, "method": {"name": "r²SCAN supercell, relaxed in a fixed cell", "program": "dft", "known_error": "It wasn't checked against measurement; in our tests larger cells changed it by up to 0.52 eV, and may change it by more where the two atoms aren't neighbours or leave their sites."}, "notes": ["Two nearby atoms of unlike elements, from among La and P, were exchanged in a supercell of 72 atoms that repeats every 11.2 Å, and all atoms were relaxed in the fixed cell.", "Only the neutral defect was calculated, though in a crystal with a gap a charged one may cost less.", "An element's sites are numbered in the order in which the structure lists them."], "caution": "Some of these results are doubtful; see the notes after them.", "structure": {"cell": {"a": 5.575, "b": 9.707, "c": 10.023, "beta": 104.26}, "sites": [["La", "2e", 0.1183, 0.25, 0.473], ["La", "2e", 0.1465, 0.25, 0.9951], ["P", "2e", 0.5623, 0.25, 0.344], ["P", "2e", 0.588, 0.25, 0.8557], ["P", "4f", 0.0848, 0.5337, 0.842], ["P", "4f", 0.1293, 0.5409, 0.361], ["P", "4f", 0.444, 0.5846, 0.8089], ["P", "4f", 0.4719, 0.5933, 0.3095]], "relaxed_in": "r²SCAN", "starting_structure": "a calculated one from the Materials Project"}, "values": {"energy_to_exchange_two_nearby_atoms_eV": 2.57}, "ground_state": {"method": "r²SCAN", "program": "dft", "energy_above_hull_meV_per_atom": 0, "magnetic_order": "none"}, "notes_on_the_results": {"notes": ["The cheapest pair that stays exchanged is La2–P5 (3.07 Å), whose exchange takes 2.57 eV.", "The exchanged P ends 1.3 Å and the exchanged La ends 1.2 Å from the site that it was given, so the energy is that of what the swap turns into, and not of a plain pair of antisites. The distances that shorten by 0.4 Å or more, to under 3.6 Å, are 1 La–P from 3.54 to 3.08 Å, 1 La–P from 3.77 to 3.11 Å, 1 La–P from 3.99 to 3.19 Å, 1 La–P from 3.73 to 3.30 Å, 2 P–P from 3.10 to 2.27 Å, 1 La–P from 4.06 to 3.43 Å and 3 more, which may include new bonds. In all, 1 P and 1 La move by 1.2 to 1.3 Å.", "The crystal's gap in r²SCAN is 0.31 eV, and the swap leaves no level deep in it, and no free electrons or holes.", "A learned potential (PET-OMat) gave DFT its first guesses, and found no other low minimum by pushing the atoms around this pair, leaving aside any in which it goes back. Also relaxed: La1–P6 (3.14 Å), at the same energy; La1–P4 (4.59 Å), 2.48 eV higher; La2–P3 (4.69 Å), 2.48 eV higher; La1–P3 (4.65 Å), 2.49 eV higher; La2–P2 (5.19 Å), 3.71 eV higher; La1–P1 (5.34 Å), 4.06 eV higher. La1–P4 (3.15 Å), La2–P3 (3.13 Å), La1–P1 (3.06 Å), La2–P2 (3.12 Å), La1–P1 (3.05 Å), La2–P2 (3.08 Å), La1–P4 (3.04 Å), La1–P3 (3.73 Å) and La2–P4 (4.06 Å) don't count, since on relaxing one of the two atoms goes back to its own site. But the exchange of La1–P4 (3.15 Å) then leaves another defect, with an atom of P 2.0 Å from the nearest P site. That takes only about 1.9 eV, on the relaxation's k-points and with no further check, so the crystal may disorder more easily than its swap suggests. La2–P3 (4.69 Å), which is much dearer, fails a check, so its own energy is unsure. Of the 33 atoms over 5.1 Å away, it moves 1 by more than the 0.5 Å that is allowed. The largest such move is P's 0.74 Å, so the supercell may be too small for it, or the crystal unstable. Further pairs were relaxed only with that potential, which puts La1–P5 (4.00 Å), La1–P5 (4.46 Å), La2–P6 (4.64 Å) and 5 more higher, though it can misrank them. The relaxation kept any symmetry that the pair has, which may be all that stops its atoms from going back.", "The remaining notes are on the crystal's structure and ground state.", "In r²SCAN, a gap as narrow as this crystal's is often half the real one, or less."]}, "run_times": {"this_property": ["The learned potential PET-OMat, relaxations of a supercell with an antisite pair, 2 runs (72 atoms): 87 s (5 defect positions) and 1.7 min (19 defect positions) on 16 vCPUs.", "r²SCAN relaxation in a fixed cell, 18 runs (72 atoms, 8 k-points): from 60 s (10 steps) to 6.1 min (34 steps) on 16 vCPUs, summing to 48 min.", "r²SCAN single point, 38 runs: from 26 s to 3.0 min (both of those: 72 atoms, 8 k-points, spin-polarised) on 16 vCPUs, summing to 46 min.", "r²SCAN single point (24 atoms, 24 k-points): 20 s on 4 vCPUs (Intel Xeon).", "Together these used 26 vCPU-hours.", "Its runs, timed or not, include those on the perfect crystal."]}}